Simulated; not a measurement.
{"formula": "CaCuN", "space_group": "P4_2/mmc", "property": "point defect", "of": {"defect": "N vacancy"}, "method": {"name": "r²SCAN supercell at one k-point, searched from several starting structures in PBEsol, corrected for its size, and set against HSE06's band edges", "program": "VASP 6.6.1, with our DFT code for the band edges and the permittivity, and pydefect 0.10.1 for the correction", "known_error": "Seven anion vacancies' levels were 0.6 eV from measured ones on average; formation energies were 0.5 eV off for Schottky and Frenkel pairs, nearly all in halides, and a like calculation of neutral oxygen vacancies was 0.8 eV off."}, "notes": ["N₂ is taken as no richer than at 1000 K and 1 bar, and all else is at 0 K."], "caution": "Some of these results are doubtful; see the notes after them.", "structure": {"cell": {"a": 3.667, "c": 6.755}, "sites": [["Ca", "2e", 0, 0, 0.25], ["Cu", "2b", 0.5, 0.5, 0], ["N", "2c", 0, 0.5, 0]], "relaxed_in": "r²SCAN", "starting_structure": "a calculated one from the Alexandria database"}, "values": {"host_band_gap_eV": 1.38, "stable_charges": [1, 0], "transition_levels": [{"charges": "+1/0", "above_valence_band_eV": 1.2, "below_conduction_band_eV": 0.18}], "formation_energy_with_fermi_level_at_valence_band_top_eV": {"+1": 0.62, "0": 1.83}, "formation_energy_with_fermi_level_in_mid_gap_eV": 1.32, "growth_for_these_energies": {"favours_the_defect": "most", "chemical_potentials_from_elements_at_0_K_eV": {"N": -1.09}, "in_equilibrium_with": ["elemental Cu", "solid Ca₅Cu₂N₄ from the Materials Project"]}, "opposite_growth": {"chemical_potentials_from_elements_at_0_K_eV": {"N": -1.03}, "in_equilibrium_with": ["N₂ gas at 1000 K and 1 bar"], "adds_to_formation_energy_eV": 0.06}, "unpaired_electrons": {"+1": 0, "0": 1}, "capture_of_a_carrier": {"charge_before": 0, "captures": "hole", "zero_phonon_line_eV": 1.2, "relaxation_energy_eV": 0.18, "mean_phonon_energy_meV": 40, "huang_rhys_factor": 4.6, "classical_barrier_to_nonradiative_capture_eV": 1.46, "emission_peak_if_radiative_eV": 1.02, "emission_width_at_300_K_eV": 0.25}}, "ground_state": {"method": "r²SCAN", "program": "our DFT code", "energy_above_hull_meV_per_atom": 0, "magnetic_order": "none"}, "notes_on_the_results": {"notes": ["Charges from +3 to −1 were calculated, in a supercell of 48 atoms whose images lie 10.0 Å apart. There, at one mean-value k-point, away from Γ, VASP relaxed eleven defect structures with PBEsol, and then, with r²SCAN, the best at each charge that the defect held. A relaxation stops, often at its first step in the second functional, once it is predicted to gain under 4 meV more in the first or 8 meV in the second, and that gain is counted. One that runs out of steps may have up to 50 meV left. The size correction (after Kumagai and Oba) uses a static permittivity of 12.2 to 17.6 by axis, from our DFT code's perturbation theory with r²SCAN. That functional gives this crystal a direct gap of only 0.51 eV, so the permittivity is a rough one, from a coarse k-mesh that avoids the points of high symmetry.", "Aligned by the mean electrostatic potential, HSE06's valence-band top lies 0.73 eV below r²SCAN's, and its conduction-band bottom 0.15 eV above r²SCAN's, whose gap is 0.50 eV with the supercell's settings. Unless it is said below, a deep level stays put while those edges move, so its depth changes by that edge's shift.", "At a charge of +1, its 2 nearest Cu (at first 1.83 Å away) move about 0.1 Å inwards. At a charge of 0, with one unpaired electron and 47% of the atoms' spin on two Cu, its 2 nearest Cu (at first 1.83 Å away) move about 0.05 Å inwards.", "At a charge of 0 the defect can capture a hole from the valence-band top, which frees 1.20 eV. The atoms then move, by 1.2 amu^½ Å in mass-weighted distance, and give 0.18 eV to phonons, so the emission peaks at 1.02 eV. Of that relaxation, 0.08 eV is the correction for the cell's size, mostly for the ions' polarisation beyond it. The motion and its forces are only those within the cell. By the forces that set off that motion, the phonons' mean energy is 40 meV, and so the Huang–Rhys factor is 4.6. That makes the band 0.20 eV wide at half its height in the cold, and 0.25 eV at 300 K. The two states' parabolas cross 1.5 eV up, which is the classical barrier to capture without light. Any error in HSE06's gap passes into these energies. Stiff modes rule the phonons' mean energy, so the Huang–Rhys factor is a lower bound. In our tests in GaN, this method's emission peaks were 0.15 to 0.9 eV too low.", "These numbers aren't settled, and are only for information. With the Fermi level at the valence-band top, the formation energy came out at 3.74 eV at a charge of −1.", "The remaining notes are on the crystal's structure and ground state.", "In r²SCAN, a gap as narrow as this crystal's is often half the real one, or less."]}, "run_times": {"this_property": ["Our DFT code, r²SCAN single point (6 atoms, 100 k-points): 5 s on 4 vCPUs (Intel Xeon).", "Our DFT code, HSE06 single point with band energies (6 atoms, 216 k-points, bands at 2 k-points): 54 s on 16 vCPUs (Intel Xeon).", "Our DFT code, r²SCAN single point with band energies (6 atoms, 216 k-points, bands at 4 k-points): 5 s on 4 vCPUs (Intel Xeon).", "Our DFT code, r²SCAN DFPT permittivity and Born charges with their ground state (6 atoms, 108 k-points): 2.1 min on 4 vCPUs (Intel Xeon).", "Our DFT code, r²SCAN DFPT Γ-point phonons with their ground state (6 atoms, 108 k-points): 4.4 min on 4 vCPUs (Intel Xeon).", "pydefect, finite-size charge corrections, 13 runs: 1 to 3 s each on 4 vCPUs (AMD EPYC), summing to 30 s.", "Its runs, timed or not, include those on the perfect crystal, and any on an element, but not those behind its hull of competing phases."]}}